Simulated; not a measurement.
{"series": "Ions by the loss of CO from FeH(CO)ₙ, in the gas", "what_changes": "the number of CO ligands, n", "about": "These values are gathered from the members' own records, and the series may have further members that aren't given here. A pair of members is compared in the methods that have both. The methods disagree on it if two put it in opposite orders, each by more than any stated margin, and it's otherwise too close to tell if one is within that margin. Signs are counted likewise. A percentage is null where the mean size is within the margin. Agreement between methods doesn't show that they're right.", "quantities": [{"quantity": "the threshold at 0 K of dissociative ionisation, in eV", "methods_and_checks": ["A threshold is the least energy that an electron has to bring for the parts at rest, with no barrier or resonance calculated, and a negative one means that the step gives out energy. Single points in PySCF, in a triple-zeta basis with diffuse functions (quadruple zeta for CCSD(T)), on ωB97X-D3(BJ) structures, with a shared spin–orbit shift and, unless the value is vertical, zero-point energy. A member may never have been made. Each ion has the lowest form that any start reached. Other isomers weren't searched for, and may lie lower. The check that follows covers only the members that are marked as within it. On 16 measured thresholds of dissociative ionisation (of halomethanes, three hydrides and three carbonyls), ωB97M-V is off by a mean of 0.25 eV (2.1%), which passes the limit of 3% that was set beforehand, as do its trends."], "members": [{"member": "e⁻ + FeH(CO) → FeH⁺ + CO + 2 e⁻", "note": "CCSD(T) is unsure, since its triples move it by 0.63 eV for this value. In the reference determinant of B2GP-PLYP-D3(BJ), FeH(CO) is a mixture of spins (⟨S²⟩ is 4.07, against 3.75 for a pure quartet), which makes B2GP-PLYP-D3(BJ) less sure.", "ωB97M-V": 8.74, "PBE0-D3(BJ)": 9.07, "r²SCAN-D4": 9.65, "B2GP-PLYP-D3(BJ)": 9.14, "CCSD(T)": 8.93}, {"member": "e⁻ + FeH(CO)2 → FeH(CO)⁺ + CO + 2 e⁻", "note": "The methods disagree on the spin of FeH(CO)2: the doublet is lower in r²SCAN-D4 and B2GP-PLYP-D3(BJ), by up to 0.33 eV. The relaxed FeH(CO)2 is taken as the quartet in every method. CCSD(T) is unsure, since its triples move it by 0.66 eV for this value. Its own record has more doubts.", "ωB97M-V": 8.31, "PBE0-D3(BJ)": 8.66, "r²SCAN-D4": 9.29, "B2GP-PLYP-D3(BJ)": 8.36, "CCSD(T)": 8.42}, {"member": "e⁻ + FeH(CO)3 → FeH(CO)2⁺ + CO + 2 e⁻", "note": "ωB97M-V is 0.50 eV from CCSD(T) for this value, so the main value is unsure. CCSD(T) is unsure, since its triples move it by 0.91 eV for this value. Its own record has more doubts.", "ωB97M-V": 8.63, "PBE0-D3(BJ)": 9.08, "r²SCAN-D4": 9.79, "B2GP-PLYP-D3(BJ)": 9.66, "CCSD(T)": 9.12}, {"member": "e⁻ + FeH(CO)4 → FeH(CO)3⁺ + CO + 2 e⁻", "note": "ωB97M-V lies 0.51 eV outside the other functionals' range for this value, so the main value is unsure. In smaller compounds of transition metals where it did so, CCSD(T) usually lay towards the others.", "ωB97M-V": 8.64, "PBE0-D3(BJ)": 9.15, "r²SCAN-D4": 10.01, "B2GP-PLYP-D3(BJ)": 10.36}], "agreement": {"margin": 0.05, "all methods": {"on_each_member's_sign": {"agree": 4, "disagree": 0}, "on_each_pair's_order": {"agree": 3, "disagree": 2, "too_close_to_tell": 1}}, "PBE0-D3(BJ) against ωB97M-V": {"on_each_member's_sign": {"agree": 4, "disagree": 0}, "on_each_pair's_order": {"agree": 3, "disagree": 1, "too_close_to_tell": 2}, "mean_difference": 0.41, "mean_absolute_difference_as_percent_of_the_mean_size": 4.8, "mean_absolute_difference_in_changes_between_members_as_percent_of_their_mean_size": 49.2}, "r²SCAN-D4 against ωB97M-V": {"on_each_member's_sign": {"agree": 4, "disagree": 0}, "on_each_pair's_order": {"agree": 3, "disagree": 2, "too_close_to_tell": 1}, "mean_difference": 1.1, "mean_absolute_difference_as_percent_of_the_mean_size": 12.9, "mean_absolute_difference_in_changes_between_members_as_percent_of_their_mean_size": 120.0}, "B2GP-PLYP-D3(BJ) against ωB97M-V": {"on_each_member's_sign": {"agree": 4, "disagree": 0}, "on_each_pair's_order": {"agree": 3, "disagree": 2, "too_close_to_tell": 1}, "mean_difference": 0.8, "mean_absolute_difference_as_percent_of_the_mean_size": 9.3, "mean_absolute_difference_in_changes_between_members_as_percent_of_their_mean_size": 433.8}, "CCSD(T) against ωB97M-V": {"on_each_member's_sign": {"agree": 3, "disagree": 0}, "on_each_pair's_order": {"agree": 2, "disagree": 1}, "mean_difference": 0.263, "mean_absolute_difference_as_percent_of_the_mean_size": 3.1, "mean_absolute_difference_in_changes_between_members_as_percent_of_their_mean_size": 88.4}}}, {"quantity": "the threshold at 0 K of dissociative attachment, with the electron on what remains, in eV", "methods_and_checks": ["A threshold is the least energy that an electron has to bring for the parts at rest, with no barrier or resonance calculated, and a negative one means that the step gives out energy. Single points in PySCF, in a triple-zeta basis with diffuse functions (quadruple zeta for CCSD(T)), on ωB97X-D3(BJ) structures, with a shared spin–orbit shift and, unless the value is vertical, zero-point energy. A member may never have been made. Each ion has the lowest form that any start reached. Other isomers weren't searched for, and may lie lower. Thresholds of attachment aren't checked against measurements."], "members": [{"member": "e⁻ + FeH(CO) → FeH⁻ + CO", "note": "In the reference determinant of B2GP-PLYP-D3(BJ), FeH(CO) is a mixture of spins (⟨S²⟩ is 4.07, against 3.75 for a pure quartet), which makes B2GP-PLYP-D3(BJ) less sure.", "ωB97M-V": 0.43, "PBE0-D3(BJ)": 0.77, "r²SCAN-D4": 1.05, "B2GP-PLYP-D3(BJ)": 1.08, "CCSD(T)": 0.61}, {"member": "e⁻ + FeH(CO)2 → FeH(CO)⁻ + CO", "note": "The methods disagree on the spin of FeH(CO)2: the doublet is lower in r²SCAN-D4 and B2GP-PLYP-D3(BJ), by up to 0.33 eV. The relaxed FeH(CO)2 is taken as the quartet in every method. In the reference determinant of B2GP-PLYP-D3(BJ), FeH(CO)2 is a mixture of spins (⟨S²⟩ is 4.09, against 3.75 for a pure quartet), which makes B2GP-PLYP-D3(BJ) less sure. Its own record has more doubts.", "ωB97M-V": -0.18, "PBE0-D3(BJ)": -0.02, "r²SCAN-D4": 0.07, "B2GP-PLYP-D3(BJ)": 0.14, "CCSD(T)": -0.43}, {"member": "e⁻ + FeH(CO)3 → FeH(CO)2⁻ + CO", "note": "The double hybrid lies 0.83 eV outside the other functionals' range for this value. Either side may be wrong, as where one determinant describes a species badly. In ωB97M-V, FeH(CO)2⁻ is a mixture of spins (⟨S²⟩ is 2.54, against 2.00 for a pure triplet), and no energy is corrected for that.", "ωB97M-V": -0.18, "PBE0-D3(BJ)": -0.08, "r²SCAN-D4": 0.05, "B2GP-PLYP-D3(BJ)": 0.89, "CCSD(T)": -0.01}, {"member": "e⁻ + FeH(CO)4 → FeH(CO)3⁻ + CO", "note": "The methods disagree on the spin of FeH(CO)3⁻: the singlet is lower in B2GP-PLYP-D3(BJ), by up to 0.49 eV. The relaxed FeH(CO)3⁻ is taken as the triplet in every method. The double hybrid lies 1.51 eV outside the other functionals' range for this value. Either side may be wrong, as where one determinant describes a species badly. Its own record has more doubts.", "ωB97M-V": -0.35, "PBE0-D3(BJ)": -0.32, "r²SCAN-D4": -0.27, "B2GP-PLYP-D3(BJ)": 1.24}], "agreement": {"margin": 0.05, "all methods": {"on_each_member's_sign": {"agree": 1, "disagree": 3}, "on_each_pair's_order": {"agree": 2, "disagree": 4}}, "PBE0-D3(BJ) against ωB97M-V": {"on_each_member's_sign": {"agree": 3, "disagree": 0, "too_close_to_tell": 1}, "on_each_pair's_order": {"agree": 5, "disagree": 0, "too_close_to_tell": 1}, "mean_difference": 0.158, "mean_absolute_difference_as_percent_of_the_mean_size": 55.3, "mean_absolute_difference_in_changes_between_members_as_percent_of_their_mean_size": 42.3}, "r²SCAN-D4 against ωB97M-V": {"on_each_member's_sign": {"agree": 2, "disagree": 1, "too_close_to_tell": 1}, "on_each_pair's_order": {"agree": 5, "disagree": 0, "too_close_to_tell": 1}, "mean_difference": 0.295, "mean_absolute_difference_as_percent_of_the_mean_size": 103.5, "mean_absolute_difference_in_changes_between_members_as_percent_of_their_mean_size": 70.1}, "B2GP-PLYP-D3(BJ) against ωB97M-V": {"on_each_member's_sign": {"agree": 1, "disagree": 3}, "on_each_pair's_order": {"agree": 2, "disagree": 3, "too_close_to_tell": 1}, "mean_difference": 0.907, "mean_absolute_difference_as_percent_of_the_mean_size": 318.4, "mean_absolute_difference_in_changes_between_members_as_percent_of_their_mean_size": 180.8}, "CCSD(T) against ωB97M-V": {"on_each_member's_sign": {"agree": 2, "disagree": 0, "too_close_to_tell": 1}, "on_each_pair's_order": {"agree": 2, "disagree": 0, "too_close_to_tell": 1}, "mean_difference": 0.0333, "mean_absolute_difference_as_percent_of_the_mean_size": 75.9, "mean_absolute_difference_in_changes_between_members_as_percent_of_their_mean_size": 70.5}}}]}